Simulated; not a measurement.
{"property": "capture of carriers at a defect's level", "host": "4H-SiC", "formula": "SiC", "space_group": "P6_3mc", "defect": "B on a site of C next to F on a site of C", "symbol": "B_C–F_C", "level": "(+2/+1)", "lies_on": "the quasi-cubic site of C and the quasi-cubic site of C", "series": ["Capture at the levels of B_C–F_C in 4H-SiC", "Capture at the (+2/+1) level of B_C in 4H-SiC, alone and with a neighbouring defect", "Capture at the (+2/+1) level of F_C in 4H-SiC, alone and with a neighbouring defect"], "method": "Every value is calculated by DFT, and not measured, in our plane-wave PAW DFT code. Each is under its method's name: the screened hybrid HSE06; DD-r²SCAN, which is r²SCAN with a share of 1/ε∞ = 0.151 of unscreened exact exchange; the middle-range hybrid HISS; or plain r²SCAN, whose gap is too narrow. The cell has 160 sites, on r²SCAN's lattice, with a shifted 2×2×2 k-mesh and smooth cutoffs centred on 510 eV (HSE06 and HISS) and 570 eV (DD-r²SCAN and r²SCAN). Each charge's start came from a search of many sites, shapes and spins in r²SCAN and HSE06, on an earlier build. HSE06 relaxed those starts. To find two states that a downhill path joins, one charge's structure is then given the other charge and relaxed. Each method relaxed both states at those spins, and followed each along the line through the minima, with closed shells kept unpolarised. Lower electronic states were searched for at both minima's structures, and not at the other points. The points take a looser SCF tolerance than the default, which moved a test's energy by under 0.2 meV. Where the carrier leaves its orbital on the defect, the difference of the two curves is extended as a straight line. Levels have Kumagai and Oba's correction (Phys. Rev. B 89, 195205), and count from that method's own band edges. The ions beyond the cell are added, as a second vibration that a point charge displaces, to the relaxation energies, Huang–Rhys factors, light, barriers and cross-sections. Cross-sections follow Alkauskas, Yan and Van de Walle (Phys. Rev. B 90, 075202), on each method's anharmonic curves. All take HSE06's electron–phonon coupling with the bands within 26 meV of the edge, uncorrected for the cell's charge, and a point charge's Sommerfeld factor at HSE06's harmonic mean mass. That analysis is by our own code. There is no spin–orbit coupling, dispersion term, vibrational entropy or narrowing of the gap by vibrations.", "lab_check": {"result": "This kind missed most of the marks that were set before it was compared with measurements. Only its levels passed. The figures are HSE06's, mostly for Si, Ge and GaN, and no gate oxide or silicon nitride was checked.", "levels": "Passed in HSE06 and DD-r²SCAN, and missed in the other two. 55 of 57 were found, and missed by 0.13 eV on average (10% of the gap), and by up to 0.67. DD-r²SCAN's missed by 0.13, HISS's by 0.18 and r²SCAN's by 0.28. Differences within a host missed by 0.14 eV, which is 90% of their mean size, though those over 0.2 eV had the right sign in 93% of pairs. The only three in oxides (Ga₂O₃ and ZnO) were all about 0.4 eV too shallow (34 to 71% of their depth). HSE06's gaps of GaN and AlN are 8% too narrow, and the other hybrids' 5 to 16% too wide. Oxides' gaps may be further off.", "relaxation_energies": "Missed. 20 were too large by 0.17 eV on average (53% of the measured mean), as an offset and not a factor, and the other hybrids' were larger still. In GaN about 0.07 eV of that comes from how the measured ones are defined. Changes within a host were good to 28%, and those over 0.1 eV had the right sign in 96% of pairs. Ten phonon energies were 37% too low, largely as they leave out the ions beyond the cell.", "light": "Missed. All 16 energies were too low, by 0.45 eV on average (17%; DD-r²SCAN's missed by 12% and HISS's by 11%) and by up to 1.3 in ZnO, though changes over 0.2 eV within a host all had the right sign. Ten widths in GaN were within 11% on average, but their order was unreliable.", "cross_sections": "Missed badly. 30 of 44 got a value. The 16 that release under three times their relaxation energy were off by a median factor of 10, and by up to 10⁵. The other 14 were off by a median factor of about 6,000, and by up to 10¹⁰ or more, nearly all too low, as were all 7 at attractive centres.", "barriers": "Missed. The cross-sections' own had a value for only 11, which missed by 0.02 eV on average, or as much as their size. Of the 16 classical barriers on the curves, 8 were under 0.1 eV, and the rest were 0.12 to 2.3 eV. So a high barrier or a small cross-section here doesn't show that the real capture is slow."}, "known_error": "A random sample, of 69 levels of 25 defects, was repeated in HSE06 in a cell about twice as large, at one k-point. In gaps over 2 eV the levels moved by 0.3% of the gap on average, the relaxation energies by 1.5% of their mean and the barriers by 5% of theirs. In narrower gaps those were 1.3%, 7% and 27%, the last mostly in a few cases. Cross-sections typically moved under twofold, but at worst by over 10⁵ (in Ge). By the later, fuller set of those repeats, about one in nine distances between the minima, and one in seven Huang–Rhys factors, moved by 10% or more. Searching 26 crossings in all coordinates changed their barriers by about 20% of their mean, and lowered 5 by over 0.1 eV. In a small cell, VASP's HSE06 repeated 172 sums of the two relaxation energies to 0.3% of their mean in the wider gaps, and to 0.5% in the narrower. In one more it ended in another electronic state, and was 55% higher. A barrier that rests on an extended curve is rough. Searching 61 defects again, with three times the random moves, found a lower state at 7 of their 183 stable charges (4%).", "definitions": "Q is the mass-weighted distance along the straight line from the higher charge's minimum (x = 0) to the lower's (x = 1). A charge's relaxation energy is its energy at the other's structure above its own minimum. Its phonon energy is from the cell's curvature along Q about that minimum, and its Huang–Rhys factor counts the phonons in its relaxation. A barrier on the curves is the least classical energy at which the two states meet, with the carrier at its band's edge. Tunnelling or a crossing off the line can make a real activation energy far lower, and a repulsive centre's field adds to it. Marcus's is (released − λ)²/4λ, for the mean relaxation energy λ, where the two are within twofold. A capture is inverted if it releases more than the final charge's relaxation energy. Light's energies are vertical ones, between the level and that band's edge. They're given where they lie in the gap and both charges keep the carrier on the defect, and don't show that it glows. A width is at half height, for a Gaussian. It takes one vibration along the line for all those in the cell, and so is narrower than they would give wherever soft and stiff ones both take part. A cross-section is for direct capture by many phonons alone, into one final structure, and is the coefficient over √(3kT/m), with the density-of-states mass. It leaves out capture through excited or hydrogen-like states, other vibrations, Auger capture and light, so a real one can be far larger. The carrier is taken to be in its band, though many oxides trap holes by themselves. A host's atom between the sites, with an empty site beside it, has sometimes just swung aside by about 1 Å, with its bonds whole. A small v is a vacancy.", "notes_with_values_in_HSE06_unless_they_name_another_method": ["Some of these results are doubtful; see the notes after them."], "band_gap_eV": {"HSE06": 3.14, "DD-r²SCAN": 3.5, "HISS": 3.68, "r²SCAN": 2.61}, "level_above_valence_band_eV": {"HSE06": 1.59, "DD-r²SCAN": 1.68, "HISS": 1.96, "r²SCAN": 1.13}, "distance_between_the_minima_u½Å": {"HSE06": 3.71, "DD-r²SCAN": 3.91, "HISS": 3.94, "r²SCAN": 3.7}, "longest_move_of_an_atom_Å": {"HSE06": 0.76, "DD-r²SCAN": 0.8, "HISS": 0.81, "r²SCAN": 0.76}, "part_of_each_relaxation_energy_from_ions_beyond_the_cell_eV": 0.09, "states": [{"charge": 2, "net_spin_μB": 0, "structure_in_HSE06": "One F lies 0.30 Å from a 4-fold site of C, with 2 Si at 1.79 to 2.24 Å. One B lies on a 4-fold site of C, with 4 Si at 1.84 to 1.97 Å. Those two atoms are 3.33 Å apart.", "relaxation_energy_eV": {"HSE06": 0.85, "DD-r²SCAN": 0.95, "HISS": 1.02, "r²SCAN": 0.83}, "phonon_energy_meV": {"HSE06": 39, "DD-r²SCAN": 41, "HISS": 41, "r²SCAN": 39}, "Huang_Rhys_factor": {"HSE06": 20.0, "DD-r²SCAN": 22.0, "HISS": 23.0, "r²SCAN": 20.0}}, {"charge": 1, "net_spin_μB": 1, "structure_in_HSE06": "One F lies 0.59 Å from a 4-fold site of C, with 2 Si at 1.83 to 1.86 Å. One B lies on a 4-fold site of C, with 4 Si at 1.87 to 1.96 Å. Those two atoms are 3.06 Å apart.", "relaxation_energy_eV": {"HSE06": 0.38, "DD-r²SCAN": 0.48, "HISS": 0.48, "r²SCAN": 0.4}, "phonon_energy_meV": {"HSE06": 37, "DD-r²SCAN": 39, "HISS": 39, "r²SCAN": 37}, "Huang_Rhys_factor": {"HSE06": 8.8, "DD-r²SCAN": 11.0, "HISS": 11.0, "r²SCAN": 9.1}}], "electron_capture": {"reaction": "B_C–F_C(+2) + e⁻ → B_C–F_C(+1)", "centre": "attractive", "energy_released_eV": {"HSE06": 1.55, "DD-r²SCAN": 1.82, "HISS": 1.72, "r²SCAN": 1.47}, "barrier_on_the_curves_eV": {"HSE06": "not found, as the level stops moving", "DD-r²SCAN": "not found, as the level stops moving", "HISS": "not found, as the level stops moving", "r²SCAN": "not found, as the level stops moving"}, "Marcus's_barrier_eV": {"DD-r²SCAN": 0.43}, "emitted_light_eV": {"HSE06": 1.16, "DD-r²SCAN": 1.34, "HISS": 1.23, "r²SCAN": 1.08}, "absorbed_light_that_frees_the_carrier_eV": {"HSE06": 2.39, "DD-r²SCAN": 2.77, "HISS": 2.74, "r²SCAN": 2.3}, "no_cross_section": "The curves give none."}, "hole_capture": {"reaction": "B_C–F_C(+1) + h⁺ → B_C–F_C(+2)", "centre": "repulsive", "energy_released_eV": {"HSE06": 1.59, "DD-r²SCAN": 1.68, "HISS": 1.96, "r²SCAN": 1.13}, "barrier_on_the_curves_eV": {"r²SCAN": 0.08}, "Marcus's_barrier_eV": {"DD-r²SCAN": 0.32}, "emitted_light_eV": {"HSE06": 0.75, "DD-r²SCAN": 0.73, "HISS": 0.95, "r²SCAN": 0.31}, "its_width_at_0_K_eV": {"HSE06": 0.34, "DD-r²SCAN": 0.35, "HISS": 0.36}, "absorbed_light_that_frees_the_carrier_eV": {"HSE06": 1.98, "DD-r²SCAN": 2.16, "HISS": 2.45, "r²SCAN": 1.53}, "direct_multiphonon_cross_section_at_300_K_cm²": {"HSE06": 4.9e-20, "DD-r²SCAN": 7.6e-20, "HISS": 3.3e-21, "r²SCAN": 1.3e-17}, "its_range_among_the_hybrids_in_decades": 1.4, "in_HSE06": {"coupling_eV_per_u½Å": 0.022, "coupling_taken_at": "B_C–F_C(+2)", "Sommerfeld_factor_at_300_K": 0.0028, "coefficient_at_300_K_cm³_per_s": 4.5e-13, "cross_section_cm²": {"150 K": 4.9e-21, "450 K": 2e-19}, "its_activation_energy_near_300_K_eV": 0.09}}, "agreement_between_methods": {"the_level_lies": {"in the gap's upper half": "HSE06 and HISS", "in the gap's lower half": "DD-r²SCAN and r²SCAN"}, "the_electron's_capture_is": {"inverted": "HSE06, DD-r²SCAN, HISS and r²SCAN"}, "the_hole's_capture_is": {"inverted": "HSE06, DD-r²SCAN, HISS and r²SCAN"}, "range_of_λ_among_the_hybrids_as_percent_of_its_mean": 20}, "atoms_in_HSE06": {"orbital_that_takes_the_carrier": "By Löwdin's projections at x = 0.43 and one k-point, which can make like atoms differ, it has 20% on Si1 (mostly p), 18% on Si2 (mostly p), 10% on Si6 (mostly p) and 9% on Si7 (mostly p), and 10% on the half of the atoms that is furthest from the defect.", "bonds_and_near_distances_that_change_most_Å_from_+2_to_+1": ["Si1–F1 1.787 → 2.537", "Si7–F1 2.499 → 1.859", "Si6–F1 2.236 → 1.833", "Si8–C1 1.911 → 1.873", "Si6–C2 1.819 → 1.855", "Si7–C3 1.807 → 1.842"], "columns": "atom | place at x = 0, in Å from the defect's middle | move to x = 1, in Å | moments at x = 0 and 1, in μB | Bader charges likewise", "nearest_atoms": ["F1 | 0.87 1.42 0.07 | -0.60 0.01 -0.46 | 0.00 0.07 | -0.93 -0.99", "B1 | -0.87 -1.42 -0.07 | 0.03 0.01 0.01 | 0.00 0.01 | -2.80 -2.78", "Si1 | 2.37 2.19 0.65 | 0.07 -0.04 0.05 | 0.00 0.30 | 2.94 2.41", "Si2 | 0.71 -0.90 0.72 | 0.04 0.07 0.00 | 0.00 0.13 | 2.55 2.40", "Si3 | -2.44 -0.56 0.63 | 0.01 0.01 -0.01 | 0.00 0.00 | 2.73 2.72", "Si4 | -0.85 -1.48 -1.99 | 0.00 0.02 0.01 | 0.00 0.00 | 2.75 2.74", "Si5 | -0.84 -3.27 0.60 | 0.01 0.02 0.00 | 0.00 0.01 | 2.68 2.68", "Si6 | -1.11 2.24 0.70 | 0.05 -0.04 -0.09 | 0.00 0.03 | 2.82 2.91", "Si7 | 0.68 1.20 -2.41 | -0.05 0.03 0.21 | 0.00 0.02 | 2.82 2.92", "C1 | -2.41 1.22 -0.05 | -0.05 0.01 0.00 | 0.00 0.00 | -2.85 -2.87", "C2 | -0.86 2.09 2.49 | 0.02 -0.01 -0.05 | 0.00 0.01 | -2.85 -2.84", "C3 | 2.24 0.30 -2.56 | -0.04 0.03 0.04 | 0.00 0.01 | -2.86 -2.85", "Si8 | -3.97 2.11 0.59 | -0.01 0.00 0.00 | 0.00 0.00 | 2.85 2.87"]}, "curves_in_HSE06": {"columns": "x | Q in u½Å | the cell's energy in eV above its own minimum, of B_C–F_C(+2) | of B_C–F_C(+1). Brackets mark a point that the curve leaves out, as one charge's electrons are changing their state there or before it, and a dash one that wasn't obtained.", "points": ["-0.64 | -2.38 | 2.662 | 2.838", "-0.52 | -1.93 | 1.453 | 1.662", "-0.38 | -1.41 | 0.627 | 0.872", "-0.29 | -1.09 | 0.331 | 0.594", "0.00 | 0.00 | 0.000 | 0.295", "0.14 | 0.53 | 0.037 | 0.312", "0.29 | 1.06 | 0.117 | 0.332", "0.43 | 1.59 | 0.211 | 0.312", "0.57 | 2.12 | 0.311 | 0.240", "0.71 | 2.65 | 0.423 | 0.135", "0.86 | 3.18 | 0.564 | 0.040", "1.00 | 3.71 | 0.758 | 0.000", "1.28 | 4.73 | 1.368 | 0.207", "1.46 | 5.41 | 2.002 | 0.621", "1.67 | 6.20 | 2.995 | 1.405", "1.90 | 7.04 | 4.347 | 2.577"]}, "host_crystal": {"primitive_cell_Å": ["3.0779 0.0000 0.0000", "-1.5390 2.6655 0.0000", "0.0000 0.0000 10.0772"], "supercell_matrix": [[0, 4, 0], [2, -1, -1], [-5, -2, 0]], "nearest_image_Å": 12.3, "means_over_directions_in_r²SCAN": {"optical_permittivity": 6.64, "static_permittivity": 10.0, "mean_longitudinal_optical_phonon_meV": 121}, "masses_of_one_band_and_valley_in_HSE06": {"electron": {"density_of_states": 0.35, "harmonic_mean": 0.34}, "hole": {"density_of_states": 1.6, "harmonic_mean": 0.68}}}, "notes_on_the_results": {"notes_with_values_in_HSE06_unless_they_name_another_method": ["B_C–F_C(+1) is never the lowest charge (a negative U), by at least 0.15 eV: +2 and 0 are equal at 1.46 eV from the valence band's edge, though their lowest states and its own aren't all on one kind of site.", "In HSE06, DD-r²SCAN, HISS and r²SCAN the level stops moving along the line before it reaches the conduction band. An excited state, which an extended curve may follow, or other motions could still take it there, so this doesn't show that electrons are captured slowly.", "In HSE06, DD-r²SCAN, HISS and r²SCAN an atom moves by over 0.6 Å, so one straight vibration describes the change only roughly."]}, "run_times": ["HSE06 relaxation and search for lower electronic states in our DFT code, 3 runs (160 atoms): 28 to 39 s each on one H100.", "HSE06 in our DFT code: both charges' relaxations, the points of both curves, and the searches for lower electronic states (160 atoms): 237 s on one H100.", "HSE06 relaxation of the perfect supercell, and band edges in the primitive cell, in our DFT code (160 atoms): 17 s on one H200.", "HSE06 electron–phonon couplings with the band edges in our DFT code (160 atoms): 154 s on one H100.", "DD-r²SCAN in our DFT code: both charges' relaxations, the points of both curves, and the searches for lower electronic states (160 atoms): 355 s on one H100.", "DD-r²SCAN relaxation of the perfect supercell, and band edges in the primitive cell, in our DFT code (160 atoms): 17 s on one H200.", "HISS in our DFT code: both charges' relaxations, the points of both curves, and the searches for lower electronic states (160 atoms): 342 s on one H100.", "HISS relaxation of the perfect supercell, and band edges in the primitive cell, in our DFT code (160 atoms): 24 s on one H200.", "r²SCAN in our DFT code: both charges' relaxations, the points of both curves, and the searches for lower electronic states (160 atoms): 1,811 s on 32 vCPUs (AMD EPYC 9755).", "r²SCAN relaxation of the perfect supercell, and band edges in the primitive cell, in our DFT code (160 atoms): 28 s on 32 vCPUs (AMD EPYC)."]}